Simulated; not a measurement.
{"formula": "CrRu2", "space_group": "C2/m", "property": "Bader charges", "method": {"name": "r²SCAN, with Bader's analysis of the density", "program": "our DFT code", "known_error": "In our tests on over 100 crystals, our DFT code's and VASP's mean charges of an element differed by 0.01 e in the median, and by about 0.3 e at most, in perchlorates, where our DFT code's match a calculation with all the electrons."}, "notes": ["Sites are numbered by element in the order of the structure's list, and are given only where an element's atoms differ by 0.05 e or more.", "A Bader charge is not an oxidation state: in a salt it's usually smaller, and in an alloy it also counts how the atoms share the space.", "Our own script averages the atoms' charges, and gives any maximum of the density on a bond between two like atoms of a non-metal or metalloid to those atoms.", "Electrons between the atoms, as in an electride, count as an atom's unless the density has a maximum there.", "The remaining notes are on the crystal's structure and ground state.", "r²SCAN puts the magnetic metals Cr, Fe and Co too low in energy beside many of their compounds, so one that has been made can seem unstable, most of all where that element is among its competing phases.", "r²SCAN can give a metal moments that are too large, or that the real one lacks, and can choose the wrong order."], "caution": "The crystal's structure or ground state is in some doubt; see the notes after the results.", "structure": {"cell": {"a": 9.691, "b": 2.69, "c": 6.338, "beta": 103.94}, "sites": [["Cr", "4i", 0.0299, 0, 0.3065], ["Ru", "4i", 0.3023, 0, 0.36], ["Ru", "4i", 0.3605, 0, 0.972]], "relaxed_in": "r²SCAN", "starting_structure": "a calculated one from the Alexandria database"}, "values": {"mean_charges_e": {"Cr": 0.74, "Ru": -0.37}, "charges_of_unlike_sites_e": {"Ru1": -0.41, "Ru2": -0.33}, "mean_basin_volumes_Å3": {"Cr": 10.2, "Ru": 14.9}}, "ground_state": {"method": "r²SCAN", "program": "our DFT code", "energy_above_hull_meV_per_atom": 77, "magnetic_order": "antiferromagnetic"}, "notes_on_the_results": {"notes": ["The remaining notes are on the crystal's structure and ground state.", "In its magnetic order, a distortion shifts atoms by up to 0.03 Å, which is averaged out in the structure that is given."]}, "run_times": {"this_property": ["Our DFT code, r²SCAN single point with Bader charges (12 atoms, 576 k-points, spin-polarised): 1.7 min on 16 vCPUs (AMD EPYC)."]}}